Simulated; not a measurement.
{"formula": "Cs3Mo2O7Br", "space_group": "P6_3/mmc", "property": "effective masses", "method": {"name": "r²SCAN without spin–orbit coupling or phonons, as the bare bands' conductivity masses, averaged over each edge's carriers at 300 K", "program": "The DFT code and BoltzTraP2 26.3.1"}, "notes": ["A carrier's mass is the harmonic mean over directions.", "The distance to the next band is the least at one k-point, among the states within 0.1 eV of the edge.", "A density-of-states mass gives the effective density of states at 300 K, and can lie under the conductivity mass where a band isn't parabolic.", "Values are capped at 50 mₑ. A heavier mass is only rough, and the interpolation's noise can make it far too light.", "Coordinates of k are in the reciprocal axes of the conventional cell.", "The remaining notes are on the crystal's structure and ground state.", "In a wide-gap oxide of Ti, V, Nb, Ta, Mo or W, the gap in r²SCAN is typically 0 to 15% below the measured edge of absorption, by our tests."], "caution": "Some of these results are doubtful; see the notes after them.", "structure": {"cell": {"a": 6.428, "c": 16.622}, "sites": [["Cs", "2c", "1/3", "2/3", 0.25], ["Cs", "4f", "1/3", "2/3", 0.5419], ["Mo", "4e", 0, 0, 0.1363], ["O", "2b", 0, 0, 0.25], ["O", "12k", 0.1462, 0.2924, 0.0997], ["Br", "2d", "1/3", "2/3", 0.75]], "relaxed_in": "r²SCAN", "starting_structure": "a measured one from the Crystallography Open Database"}, "values": {"electron_mass_mₑ": 7.4, "electron_masses_by_direction_mₑ": {"in the ab plane": 21, "along c": 3.2}, "electron_density_of_states_mass_mₑ": 16, "effective_density_of_conduction_states_at_300_K_per_cm3": 1.5e+21, "conduction_bottom_at": "near k = (0.3, 0, 0)", "distance_to_the_next_conduction_band_eV": 0.0, "hole_mass_mₑ": 35, "hole_masses_by_direction_mₑ": {"in the ab plane": 24, "along c": "over 50"}, "hole_density_of_states_mass_mₑ": 26, "effective_density_of_valence_states_at_300_K_per_cm3": 3.4e+21, "valence_top_at": "M", "distance_to_the_next_valence_band_eV": 0.0}, "ground_state": {"method": "r²SCAN", "program": "dft", "energy_above_hull_meV_per_atom": 0, "magnetic_order": "none"}, "notes_on_the_results": {"notes": ["The conduction band comes within 0.02 eV of its bottom at M too.", "Holes, whose edge lies at M: 24.2 mₑ in the ab plane and 230 along c, with a harmonic mean of 34.5. Their density-of-states mass, with all bands and valleys, is 26.3 mₑ. Two bands meet at the edge, to within 5 meV.", "With spin–orbit coupling the conduction bottom is at Γ, so the electrons' masses may differ from these.", "With spin–orbit coupling the valence top is at Γ, so the holes' masses may differ from these.", "The interpolation failed our checks on a uniform k-mesh of 147 points, so these masses are from one of 324, with any finer points near the band edges."], "on_the_method": {"known_error": "We have no test on bands as narrow as its electrons' and holes', whose masses depend strongly on the functional, and whose real carriers often hop as small polarons."}}, "run_times": {"this_property": ["r²SCAN single point with band energies, 10 runs (26 atoms, 32 k-points): from 8 s (bands at 16 k-points) to 79 s (bands at 320 k-points) on 16 vCPUs (AMD EPYC), summing to 6.9 min.", "r²SCAN single point with band energies, 2 runs (26 atoms, 32 k-points, bands at 1 k-point): 21 to 32 s each on 4 vCPUs.", "BoltzTraP2, band interpolation and Boltzmann transport, 2 runs (26 atoms, 10 bands): 4 s (59 irreducible k-points) and 38 s (700 irreducible k-points) on 4 vCPUs (Intel Xeon).", "Together these used 1.9 vCPU-hours."]}}